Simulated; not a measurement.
{"material": "β-Al₀.₂₅Ga₁.₇₅O₃/β-Al₀.₂₅In₀.₂₅Ga₁.₅O₃ on β-Al₀.₂₅Ga₁.₇₅O₃(−201)", "family": "junctions of β-Ga₂O₃'s alloys", "design": {"substrate": "beta-Al0.25Ga1.75O3", "face": "-201", "first": "beta-Al0.25Ga1.75O3", "second": "beta-Al0.25In0.25Ga1.5O3"}, "junction": "β-Al₀.₂₅Ga₁.₇₅O₃/β-Al₀.₂₅In₀.₂₅Ga₁.₅O₃ on β-Al₀.₂₅Ga₁.₇₅O₃(−201)", "structure": "β-gallia", "substrate": "β-Al₀.₂₅Ga₁.₇₅O₃", "face": "(−201)", "method": {"program": "dft", "version": "0.2.0 for most permittivities and relaxations of superlattices", "settings": "PAW at 520 eV. Each layer is relaxed in r²SCAN as a strained bulk crystal. Its band edges are those of a dielectric-dependent hybrid, which is PBE0 with its share of exact exchange set once to the inverse of the layer's electronic permittivity in r²SCAN. r²SCAN adds the shifts from a finer k-mesh and from spin–orbit coupling. The potentials at the atoms of an r²SCAN superlattice line up the two layers, whose middles are held while the interfaces relax, and the barriers are the mean of its two interfaces'."}, "check_against_measurements": {"summary": "The barrier for electrons was compared with 10 measured junctions of β-(Al,Ga)₂O₃ on β-Ga₂O₃ (Bhuiyan et al., 2020, 2021 and 2023; Wakabayashi et al., 2018), each a valence offset from photoemission plus measured gaps, with up to 52% Al, which was rounded to eighths. Its mean error was 0.07 eV in a value and 0.12 eV in a change between two junctions, but nine of the ten come from one laboratory and are uncertain by 0.15 to 0.2 eV, and four are on (100), which isn't offered here since its calculated value depends by up to 0.2 eV on where the alloy's cell is cut. The barrier for holes, on which the type of alignment rests, failed its check, and the face's effect, alloys with In or more Al, other substrates and the gaps are unchecked.", "properties": {"barrier for electrons": {"bar": "met", "least_change_taken_as_resolved": "0.2 eV"}}, "failed": {"barrier for holes": "an error in a change of 0.133 eV, against a bar of 0.06 and 0.125 for predicting no change"}}, "warnings": "An alloy is one small ordered cell, the interfaces are undoped, and the atoms don't vibrate. Whether a layer could be grown, or would relax its strain, separate or take another structure, is untested.", "definitions": "The barrier for electrons is the second layer's conduction edge less the first's, and that for holes is the first's valence edge less the second's. Of the four methods, the last is the result, and the only one that the check against measurements speaks of. The substrate only sets the lattice in the plane. Strain is positive under tension, against a lattice that in an alloy is interpolated linearly between calculated ones.", "barriers_from_the_first_layer_into_the_second_eV": {"r²SCAN": {"electrons": -0.084, "holes": -0.101}, "HSE06": {"electrons": -0.1, "holes": -0.102}, "dielectric-dependent hybrid": {"electrons": -0.11, "holes": -0.117}, "that hybrid with spin–orbit coupling": {"electrons": -0.109, "holes": -0.117}}, "calculated_alignment": "straddling (type I)", "layers": [{"material": "β-Al₀.₂₅Ga₁.₇₅O₃", "is_an_ordered_model_of_an_alloy": true, "strains_along_the_cell_vectors_in_the_plane_percent": [0.0, 0.0], "principal_strains_in_the_plane_percent": [0.0, 0.0], "strain_along_the_growth_percent": -0.02, "mean_bonds_A": {"Al–O": 1.944, "Ga–O": 1.994, "Ga–O in tetrahedra": 1.844}, "electronic_permittivity_r2scan": 3.66, "share_of_exact_exchange": 0.273, "orbitals_of_the_edges_r2scan": {"valence": {"O 2p": 0.985, "Ga 4p": 0.006, "Ga 3d": 0.006}, "conduction": {"O 2s": 0.314, "O 2p": 0.026, "Al 3s": 0.04, "Ga 4s": 0.607, "Ga 4p": 0.013}}, "gap_eV": {"r²SCAN": 3.2, "HSE06": 4.341, "dielectric-dependent hybrid": 5.305, "that hybrid with spin–orbit coupling": 5.306}, "structure_before_relaxing_A": {"symbols": ["O", "O", "O", "O", "O", "O", "O", "O", "O", "O", "O", "O", "Al", "Ga", "Ga", "Ga", "Ga", "Ga", "Ga", "Ga"], "cell": [[14.667511, 0.0, 0.0], [0.0, 3.023, 0.0], [3.412467, 0.0, 4.671327]], "positions": [[3.277985, 0.0, 1.013678], [10.61174, 1.5115, 1.013678], [12.998115, 0.0, 1.027692], [5.664359, 1.5115, 1.027692], [8.179389, 0.0, 1.237902], [15.513145, 1.5115, 1.237902], [9.900589, 0.0, 3.433425], [2.566833, 1.5115, 3.433425], [5.081864, 0.0, 3.643635], [12.415619, 1.5115, 3.643635], [14.801993, 0.0, 3.657649], [7.468238, 1.5115, 3.657649], [5.007429, 0.0, 0.028028], [12.341184, 1.5115, 0.028028], [13.07255, 0.0, 4.643299], [5.738794, 1.5115, 4.643299], [14.661235, 0.0, 1.798461], [7.327479, 1.5115, 1.798461], [3.418743, 0.0, 2.872866], [10.752499, 1.5115, 2.872866]]}, "structure_after_relaxing_A": {"symbols": ["O", "O", "O", "O", "O", "O", "O", "O", "O", "O", "O", "O", "Al", "Ga", "Ga", "Ga", "Ga", "Ga", "Ga", "Ga"], "cell": [[14.667511, 0.0, 0.0], [0.0, 3.023, 0.0], [3.418365, 0.0, 4.670332]], "positions": [[3.348426, 0.0, 0.992614], [10.602073, 1.5115, 1.027142], [13.016081, 0.0, 1.026206], [5.652694, 1.5115, 0.965812], [8.155614, -0.0, 1.240711], [15.542007, 1.5115, 1.22541], [9.848646, -0.0, 3.478778], [2.58586, 1.5115, 3.43336], [5.116913, 0.0, 3.625175], [12.385878, 1.5115, 3.645268], [14.798627, 0.0, 3.661733], [7.510431, 1.5115, 3.672366], [5.010356, -0.0, 0.008411], [12.346613, 1.5115, 0.019455], [13.047528, -0.0, 4.664963], [5.772477, 1.5115, 4.653606], [14.671639, 0.0, 1.803417], [7.281745, 1.5115, 1.811604], [3.452459, 0.0, 2.855527], [10.712692, 1.5115, 2.891764]]}}, {"material": "β-Al₀.₂₅In₀.₂₅Ga₁.₅O₃", "is_an_ordered_model_of_an_alloy": true, "strains_along_the_cell_vectors_in_the_plane_percent": [-1.74, -1.53], "principal_strains_in_the_plane_percent": [-1.74, -1.53], "strain_along_the_growth_percent": 1.42, "mean_bonds_A": {"In–O": 2.128, "Al–O": 1.94, "Ga–O": 1.996, "Ga–O in tetrahedra": 1.84}, "electronic_permittivity_r2scan": 3.69, "share_of_exact_exchange": 0.271, "orbitals_of_the_edges_r2scan": {"valence": {"O 2p": 0.982, "Ga 4p": 0.006, "Ga 3d": 0.006}, "conduction": {"O 2s": 0.305, "O 2p": 0.038, "In 5s": 0.121, "Al 3s": 0.037, "Ga 4s": 0.48, "Ga 4p": 0.016}}, "gap_eV": {"r²SCAN": 3.015, "HSE06": 4.14, "dielectric-dependent hybrid": 5.079, "that hybrid with spin–orbit coupling": 5.08}, "structure_before_relaxing_A": {"symbols": ["O", "O", "O", "O", "O", "O", "O", "O", "O", "O", "O", "O", "In", "Al", "Ga", "Ga", "Ga", "Ga", "Ga", "Ga"], "cell": [[14.667511, 0.0, 0.0], [0.0, 3.023, 0.0], [3.482451, 0.0, 4.757718]], "positions": [[3.293171, 0.0, 1.032425], [10.626927, 1.5115, 1.032425], [13.013511, 0.0, 1.046698], [5.679755, 1.5115, 1.046698], [8.197935, 0.0, 1.260795], [15.531691, 1.5115, 1.260795], [9.952027, 0.0, 3.496923], [2.618271, 1.5115, 3.496923], [5.136451, 0.0, 3.71102], [12.470207, 1.5115, 3.71102], [14.856791, 0.0, 3.725293], [7.523035, 1.5115, 3.725293], [5.007849, 0.0, 0.028546], [12.341604, 1.5115, 0.028546], [13.142113, 0.0, 4.729172], [5.808358, 1.5115, 4.729172], [14.688179, 0.0, 1.831721], [7.354423, 1.5115, 1.831721], [3.461783, 0.0, 2.925996], [10.795539, 1.5115, 2.925996]]}, "structure_after_relaxing_A": {"symbols": ["O", "O", "O", "O", "O", "O", "O", "O", "O", "O", "O", "O", "In", "Al", "Ga", "Ga", "Ga", "Ga", "Ga", "Ga"], "cell": [[14.667511, 0.0, 0.0], [0.0, 3.023, 0.0], [3.425381, 0.0, 4.777753]], "positions": [[3.131407, 0.0, 1.088588], [10.703601, 1.5115, 0.964541], [12.956374, 0.0, 0.989518], [5.733957, 1.5115, 1.242145], [8.271509, 0.0, 1.242444], [15.416714, 1.5115, 1.305329], [10.080665, 0.0, 3.405295], [2.49595, 1.5115, 3.565515], [4.961429, 0.0, 3.790089], [12.534992, 1.5115, 3.685706], [14.868634, 0.0, 3.751037], [7.377179, 1.5115, 3.706295], [5.042056, 0.0, 0.011816], [12.34834, 1.5115, -0.01656], [13.150443, 0.0, 4.743266], [5.605172, 1.5115, 4.795344], [14.567187, 0.0, 1.889803], [7.425066, 1.5115, 1.860676], [3.328415, 0.0, 2.946952], [10.92983, 1.5115, 2.809727]]}}], "superlattice": {"thicknesses_A": {"β-Al₀.₂₅Ga₁.₇₅O₃": 14.0, "β-Al₀.₂₅In₀.₂₅Ga₁.₅O₃": 14.3}, "atoms_held": [1, 4, 7, 10, 13, 16, 19, 22, 25, 28, 31, 34, 37, 40, 43, 46, 49, 52, 55, 58, 61, 64, 67, 70, 73, 76, 79, 82, 85, 88, 91, 94, 97, 100, 103, 106, 109, 112, 115, 118], "structure_before_relaxing_A": {"symbols": ["O", "O", "O", "O", "O", "O", "O", "O", "O", "O", "O", "O", "O", "O", "O", "O", "O", "O", "O", "O", "O", "O", "O", "O", "O", "O", "O", "O", "O", "O", "O", "O", "O", "O", "O", "O", "Al", "Al", "Al", "Ga", "Ga", "Ga", "Ga", "Ga", "Ga", "Ga", "Ga", "Ga", "Ga", "Ga", "Ga", "Ga", "Ga", "Ga", "Ga", "Ga", "Ga", "Ga", "Ga", "Ga", "O", "O", "O", "O", "O", "O", "O", "O", "O", "O", "O", "O", "O", "O", "O", "O", "O", "O", "O", "O", "O", "O", "O", "O", "O", "O", "O", "O", "O", "O", "O", "O", "O", "O", "O", "O", "In", "In", "In", "Al", "Al", "Al", "Ga", "Ga", "Ga", "Ga", "Ga", "Ga", "Ga", "Ga", "Ga", "Ga", "Ga", "Ga", "Ga", "Ga", "Ga", "Ga", "Ga", "Ga"], "cell": [[14.667511, 0.0, 0.0], [0.0, 3.023, 0.0], [5.863727, 0.0, 28.344255]], "positions": [[3.348426, 0.0, 0.992614], [6.766791, 0.0, 5.662946], [10.185156, 0.0, 10.333278], [10.602073, 1.5115, 1.027142], [14.020438, 1.5115, 5.697474], [2.771292, 1.5115, 10.367806], [13.016081, 0.0, 1.026206], [1.766935, 0.0, 5.696538], [5.1853, 0.0, 10.36687], [5.652694, 1.5115, 0.965812], [9.071059, 1.5115, 5.636144], [12.489424, 1.5115, 10.306476], [8.155614, 0.0, 1.240711], [11.573979, 0.0, 5.911043], [14.992344, 0.0, 10.581375], [0.874496, 1.5115, 1.22541], [4.292861, 1.5115, 5.895742], [7.711226, 1.5115, 10.566074], [9.848646, 0.0, 3.478778], [13.267011, 0.0, 8.14911], [16.685376, 0.0, 12.819442], [2.58586, 1.5115, 3.43336], [6.004225, 1.5115, 8.103692], [9.42259, 1.5115, 12.774024], [5.116913, 0.0, 3.625175], [8.535278, 0.0, 8.295507], [11.953643, 0.0, 12.965839], [12.385878, 1.5115, 3.645268], [15.804243, 1.5115, 8.3156], [4.555097, 1.5115, 12.985932], [14.798627, 0.0, 3.661733], [3.549481, 0.0, 8.332065], [6.967846, 0.0, 13.002397], [7.510431, 1.5115, 3.672366], [10.928796, 1.5115, 8.342698], [14.347161, 1.5115, 13.01303], [5.010356, 0.0, 0.008411], [8.428721, 0.0, 4.678743], [11.847086, 0.0, 9.349075], [12.346613, 1.5115, 0.019455], [1.097467, 1.5115, 4.689787], [4.515832, 1.5115, 9.360119], [13.047528, 0.0, 4.664963], [16.465893, 0.0, 9.335295], [5.216747, 0.0, 14.005627], [5.772477, 1.5115, 4.653606], [9.190842, 1.5115, 9.323938], [12.609207, 1.5115, 13.99427], [14.671639, 0.0, 1.803417], [3.422493, 0.0, 6.473749], [6.840858, 0.0, 11.144081], [7.281745, 1.5115, 1.811604], [10.70011, 1.5115, 6.481936], [14.118475, 1.5115, 11.152268], [3.452459, 0.0, 2.855527], [6.870824, 0.0, 7.525859], [10.289189, 0.0, 12.196191], [10.712692, 1.5115, 2.891764], [14.131057, 1.5115, 7.562096], [2.881911, 1.5115, 12.232428], [13.386502, 0.0, 15.099584], [16.811883, 0.0, 19.877337], [5.569753, 0.0, 24.65509], [6.291185, 1.5115, 14.975537], [9.716566, 1.5115, 19.75329], [13.141947, 1.5115, 24.531043], [8.543958, 0.0, 15.000514], [11.969339, 0.0, 19.778267], [15.39472, 0.0, 24.55602], [15.989052, 1.5115, 15.253141], [4.746922, 1.5115, 20.030894], [8.172303, 1.5115, 24.808647], [3.859093, 0.0, 15.25344], [7.284474, 0.0, 20.031193], [10.709855, 0.0, 24.808946], [11.004298, 1.5115, 15.316325], [14.429679, 1.5115, 20.094078], [17.85506, 1.5115, 24.871831], [5.668249, 0.0, 17.416291], [9.09363, 0.0, 22.194044], [12.519011, 0.0, 26.971797], [12.751045, 1.5115, 17.576511], [16.176426, 1.5115, 22.354264], [19.601807, 1.5115, 27.132017], [15.216524, 0.0, 17.801085], [18.641905, 0.0, 22.578838], [7.399775, 0.0, 27.356591], [8.122576, 1.5115, 17.696702], [11.547957, 1.5115, 22.474455], [14.973338, 1.5115, 27.252208], [10.456218, 0.0, 17.762033], [13.881599, 0.0, 22.539786], [17.30698, 0.0, 27.317539], [17.632274, 1.5115, 17.717291], [6.390144, 1.5115, 22.495044], [9.815525, 1.5115, 27.272797], [15.297151, 0.0, 14.022812], [4.055021, 0.0, 18.800565], [7.480402, 0.0, 23.578318], [7.935924, 1.5115, 13.994436], [11.361305, 1.5115, 18.772189], [14.786686, 1.5115, 23.549942], [8.738027, 0.0, 18.754262], [12.163408, 0.0, 23.532015], [15.588789, 0.0, 28.309768], [15.860267, 1.5115, 18.80634], [19.285648, 1.5115, 23.584093], [2.179791, 1.5115, 0.017591], [10.154771, 0.0, 15.900799], [13.580152, 0.0, 20.678552], [17.005533, 0.0, 25.456305], [17.680161, 1.5115, 15.871672], [6.438031, 1.5115, 20.649425], [9.863412, 1.5115, 25.427178], [13.58351, 0.0, 16.957948], [17.008891, 0.0, 21.735701], [5.766761, 0.0, 26.513454], [6.517414, 1.5115, 16.820723], [9.942795, 1.5115, 21.598476], [13.368176, 1.5115, 26.376229]]}, "structure_after_relaxing_A": {"symbols": ["O", "O", "O", "O", "O", "O", "O", "O", "O", "O", "O", "O", "O", "O", "O", "O", "O", "O", "O", "O", "O", "O", "O", "O", "O", "O", "O", "O", "O", "O", "O", "O", "O", "O", "O", "O", "Al", "Al", "Al", "Ga", "Ga", "Ga", "Ga", "Ga", "Ga", "Ga", "Ga", "Ga", "Ga", "Ga", "Ga", "Ga", "Ga", "Ga", "Ga", "Ga", "Ga", "Ga", "Ga", "Ga", "O", "O", "O", "O", "O", "O", "O", "O", "O", "O", "O", "O", "O", "O", "O", "O", "O", "O", "O", "O", "O", "O", "O", "O", "O", "O", "O", "O", "O", "O", "O", "O", "O", "O", "O", "O", "In", "In", "In", "Al", "Al", "Al", "Ga", "Ga", "Ga", "Ga", "Ga", "Ga", "Ga", "Ga", "Ga", "Ga", "Ga", "Ga", "Ga", "Ga", "Ga", "Ga", "Ga", "Ga"], "cell": [[14.667511, 0.0, 0.0], [0.0, 3.023, 0.0], [5.863727, 0.0, 28.344255]], "positions": [[3.357647, -0.0, 0.954394], [6.766791, 0.0, 5.662946], [10.169427, -0.0, 10.34275], [10.580403, 1.5115, 1.011213], [14.020438, 1.5115, 5.697474], [2.792253, 1.5115, 10.322217], [12.992786, -0.0, 1.013821], [1.766935, 0.0, 5.696538], [5.176049, 0.0, 10.385545], [5.679262, 1.5115, 0.928695], [9.071059, 1.5115, 5.636144], [12.467948, 1.5115, 10.287461], [8.156199, -0.0, 1.216749], [11.573979, 0.0, 5.911043], [15.0051, 0.0, 10.605542], [0.873973, 1.5115, 1.22765], [4.292861, 1.5115, 5.895742], [7.697699, 1.5115, 10.553181], [9.84303, -0.0, 3.471727], [13.267011, 0.0, 8.14911], [16.91829, 0.0, 12.736103], [2.589357, 1.5115, 3.426083], [6.004225, 1.5115, 8.103692], [9.353747, 1.5115, 12.797669], [5.107135, -0.0, 3.611987], [8.535278, 0.0, 8.295507], [11.83446, -0.0, 13.034745], [12.374265, 1.5115, 3.644256], [15.804243, 1.5115, 8.3156], [4.711047, 1.5115, 12.978162], [14.792773, -0.0, 3.655083], [3.549481, 0.0, 8.332065], [7.070215, 0.0, 13.012778], [7.506513, 1.5115, 3.664776], [10.928796, 1.5115, 8.342698], [14.153935, 1.5115, 12.9649], [5.033987, -0.0, -0.022648], [8.428721, 0.0, 4.678743], [11.830868, -0.0, 9.337311], [12.320228, 1.5115, -0.005238], [1.097467, 1.5115, 4.689787], [4.523161, 1.5115, 9.334563], [13.046646, -0.0, 4.653116], [16.465893, 0.0, 9.335295], [5.332315, 0.0, 14.013727], [5.763347, 1.5115, 4.637179], [9.190842, 1.5115, 9.323938], [12.453034, 1.5115, 14.073211], [14.657726, -0.0, 1.783569], [3.422493, 0.0, 6.473749], [6.843321, 0.0, 11.162486], [7.292887, 1.5115, 1.799599], [10.70011, 1.5115, 6.481936], [14.08919, 1.5115, 11.111192], [3.441858, -0.0, 2.821537], [6.870824, 0.0, 7.525859], [10.2133, -0.0, 12.211365], [10.706304, 1.5115, 2.874142], [14.131057, 1.5115, 7.562096], [3.085687, 1.5115, 12.149451], [13.381768, 0.0, 15.134927], [16.811883, 0.0, 19.877337], [5.584737, 0.0, 24.644741], [6.321108, 1.5115, 14.996638], [9.716566, 1.5115, 19.75329], [13.12322, 1.5115, 24.580587], [8.573028, 0.0, 15.008434], [11.969339, 0.0, 19.778267], [15.402087, -0.0, 24.536264], [15.975957, 1.5115, 15.262646], [4.746922, 1.5115, 20.030894], [8.197102, 1.5115, 24.827219], [3.870972, 0.0, 15.287344], [7.284474, 0.0, 20.031193], [10.700917, -0.0, 24.790564], [11.006158, 1.5115, 15.321916], [14.429679, 1.5115, 20.094078], [17.86595, 1.5115, 24.883818], [5.67998, 0.0, 17.43277], [9.09363, 0.0, 22.194044], [12.30448, -0.0, 27.065653], [12.751181, 1.5115, 17.585404], [16.176426, 1.5115, 22.354264], [19.664093, 1.5115, 27.103076], [15.226881, 0.0, 17.809762], [18.641905, 0.0, 22.578838], [7.504219, 0.0, 27.301081], [8.139302, 1.5115, 17.698082], [11.547957, 1.5115, 22.474455], [14.829451, 1.5115, 27.266808], [10.463743, 0.0, 17.770908], [13.881599, 0.0, 22.539786], [17.204114, -0.0, 27.307965], [17.631158, 1.5115, 17.723272], [6.390144, 1.5115, 22.495044], [9.990105, 1.5115, 27.319015], [15.268606, -0.0, 14.035195], [4.055021, 0.0, 18.800565], [7.49621, 0.0, 23.588513], [7.967753, 1.5115, 14.018551], [11.361305, 1.5115, 18.772189], [14.78424, 1.5115, 23.571133], [8.74075, 0.0, 18.766771], [12.163408, 0.0, 23.532015], [15.48246, -0.0, 28.30932], [15.868903, 1.5115, 18.818912], [19.285648, 1.5115, 23.584093], [2.332034, 1.5115, -0.063947], [10.168886, 0.0, 15.922863], [13.580152, 0.0, 20.678552], [16.998894, -0.0, 25.438915], [17.669893, 1.5115, 15.87769], [6.438031, 1.5115, 20.649425], [9.893755, 1.5115, 25.462808], [13.593559, 0.0, 16.987821], [17.008891, 0.0, 21.735701], [5.837021, 0.0, 26.49679], [6.525803, 1.5115, 16.843694], [9.942795, 1.5115, 21.598476], [13.181783, 1.5115, 26.460868]]}}, "run_times": ["r²SCAN relaxation of a strained layer in the DFT code (20 atoms): 23 s on 16 vCPUs (AMD EPYC).", "r²SCAN bands and permittivity of a strained layer in the DFT code (20 atoms): 170 s on 16 vCPUs (AMD EPYC).", "r²SCAN, HSE06, dielectric-dependent hybrid and spin–orbit levels of a strained layer in the DFT code (20 atoms): 83 s on 16 vCPUs (AMD EPYC).", "r²SCAN relaxation of a strained layer in the DFT code (20 atoms): 33 s on 16 vCPUs (AMD EPYC).", "r²SCAN bands and permittivity of a strained layer in the DFT code (20 atoms): 49 s on 16 vCPUs (AMD EPYC).", "r²SCAN, HSE06, dielectric-dependent hybrid and spin–orbit levels of a strained layer in the DFT code (20 atoms): 44 s on 16 vCPUs (AMD EPYC).", "r²SCAN relaxation of the superlattice (120 atoms): 62 s on 16 vCPUs (AMD EPYC)."]}